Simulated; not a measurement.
{"formula": "CsOH·2H2O", "space_group": "Pca2_1", "property": "point defect", "of": {"defect": "interstitial Cs"}, "method": {"name": "DD-RSH-CAM supercell at one k-point, with the atoms held where r²SCAN left them after a search in PBEsol, and corrected for its size", "program": "VASP 6.6.1, with our DFT code for the band gap and the permittivities, and pydefect 0.10.1 for the correction"}, "notes": ["Charges from +1 to −1 were calculated, in a supercell of 144 atoms whose images lie 11.3 Å apart. There, at one mean-value k-point, away from Γ, VASP relaxed eight defect structures with PBEsol, and then, with r²SCAN, the best at each charge that the defect held. A relaxation stops, often at its first step in the second functional, once it is predicted to gain under 4 meV more in the first or 8 meV in the second, and that gain is counted. One that runs out of steps may have up to 50 meV left. The size correction (after Kumagai and Oba) uses a static permittivity of 6.6 to 10.0 by axis.", "Only its likeliest places were calculated, so a lower one may have been missed.", "The remaining notes are on the crystal's structure and ground state.", "The gap in r²SCAN is typically 20 to 30% too narrow, by our tests."], "caution": "Some of these results are doubtful; see the notes after them.", "values": {"stable_charges": null, "transition_levels": null}, "structure": {"cell": {"a": 13.205, "b": 6.745, "c": 9.038}, "sites": [["Cs", "4a", 0.0797, 0.0623, 0], ["Cs", "4a", 0.154, 0.4028, 0.3882], ["O", "4a", 0.0093, 0.3114, 0.6728], ["O", "4a", 0.0597, 0.6843, 0.7395], ["O", "4a", 0.1255, 0.5251, 0.0047], ["O", "4a", 0.1448, 0.8955, 0.3614], ["O", "4a", 0.197, 0.1921, 0.6934], ["O", "4a", 0.2287, 0.8069, 0.6252], ["H", "4a", 0.0341, 0.7507, 0.2454], ["H", "4a", 0.0439, 0.5447, 0.7108], ["H", "4a", 0.0719, 0.5864, 0.0708], ["H", "4a", 0.108, 0.5795, 0.9071], ["H", "4a", 0.1267, 0.7213, 0.692], ["H", "4a", 0.1232, 0.2265, 0.686], ["H", "4a", 0.1777, 0.8663, 0.4588], ["H", "4a", 0.1962, 0.8669, 0.2844], ["H", "4a", 0.2051, 0.0529, 0.6644], ["H", "4a", 0.2246, 0.707, 0.0889]], "relaxed_in": "r²SCAN", "starting_structure": "a measured one from the Crystallography Open Database"}, "ground_state": {"method": "r²SCAN", "program": "our DFT code", "energy_above_hull_meV_per_atom": 0, "magnetic_order": "none"}, "notes_on_the_results": {"notes": ["VASP then ran DD-RSH-CAM on three of the defect's structures and on the perfect cell, with the atoms held. Those are the states that were stable in r²SCAN or might become so, and the hybrid hasn't tested any other charge. The valence-band top is the perfect cell's highest level, moved by r²SCAN's step from its k-point to the true top, and the gap of 9.4 eV is DD-RSH-CAM's by our DFT code. DD-RSH-CAM's share of exact exchange falls from 100% at short range to 42% at long range, which is the inverse of the crystal's electronic permittivity, and is half way between at 0.4 Å.", "Its levels in DD-RSH-CAM aren't settled, since at a charge of −1 a carrier has a wide orbital, which in so small a cell gains up to 0.6 eV too much by exchange with itself.", "Counting from the valence-band top, the study from r²SCAN's energies, in HSE06's gap of 6.4 eV, has (+1/0) at 6.31 eV. That puts (+1/0) 0.12 eV below HSE06's conduction-band bottom.", "These further numbers aren't settled. By DD-RSH-CAM's own states, at +1, 0 and −1, (+1/0) lies 0.88 eV below the conduction-band bottom, and (0/−1) lies 0.11 eV below the conduction-band bottom. The energy of so spread an electron depends on the cell. At its one k-point, the perfect crystal's lowest empty level lies 0.50 eV above the conduction-band bottom, and the electron gains up to 0.63 eV by exchange with itself."], "on_the_method": {"known_error": "This sort of defect wasn't checked systematically, but donors' levels deeper than 0.1 eV were 0.4 eV from measured ones on average, and anion vacancies' 0.2 eV."}}, "run_times": {"this_property": ["Our DFT code, r²SCAN DFPT permittivity and Born charges with their ground state (72 atoms, 12 k-points, further k-points of its own for the field's response): 54 s on 16 vCPUs (Intel Xeon).", "Our DFT code, RPA@r²SCAN dielectric matrix at one q-point with its ground state (72 atoms, 2 k-points, 3,358 empty bands, 100 eV screening cutoff): 6.3 min on 16 vCPUs (Intel Xeon).", "Our DFT code, DD-RSH-CAM single point (72 atoms, 8 k-points): 2.3 min on 32 vCPUs (Intel Xeon).", "Our DFT code, r²SCAN single point (72 atoms, 12 k-points): 23 s on 16 vCPUs (Intel Xeon).", "Our DFT code, HSE06 single point (72 atoms, 8 k-points): 76 s on 32 vCPUs (AMD EPYC).", "Our DFT code, r²SCAN single point with band energies (72 atoms, 32 k-points, bands at 4 k-points): 21 s on 16 vCPUs (Intel Xeon).", "Our DFT code, r²SCAN DFPT Γ-point phonons, permittivity and Born charges with their ground state (72 atoms, 12 k-points, further k-points of its own for the field's response): 4.8 min on 16 vCPUs (Intel Xeon).", "pydefect, finite-size charge corrections, 13 runs: 2 to 4 s each on 4 vCPUs (AMD EPYC), summing to 35 s.", "Its runs, timed or not, include those on the perfect crystal, and the semilocal search for the defect's structures."]}}